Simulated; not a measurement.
{"formula": "MgMoO4·H2O", "space_group": "P-1", "property": "orbital make-up of the electronic states", "method": {"name": "r²SCAN, with Löwdin's projections of the states", "program": "our DFT code", "known_error": "In our tests on 61 crystals, our DFT code and VASP agreed within 0.05 eV on a centre and 1 point on a share nine times in ten, but another choice of orbitals often changes a share by 10 to 60% of itself, and typically moves a centre by 0.1 eV, or by 0.3 for an early metal's d and 0.7 for a metal's p."}, "notes": ["Our DFT code projects the states on free atoms' orbitals, made orthogonal by Löwdin's method, and our own script averages over energy, so counts and shares are approximate.", "A shell's centre is the mean energy of the middle 80% of its filled states, over all its element's atoms, and its marks are the means around their 10% and 90% points. Its count includes its share of the bonds, so a formally empty shell has one too.", "What a shell has below the lowest energy that is counted, as in the 2s bands of N, O and F, is left out, so its count can be short.", "Energies are from the valence-band top, and states are counted down to −12 eV. A shell may have gaps between its marks, so its centre is a mean and needn't be a level. Weight in a distant band can pull a mark far out, and the centre too.", "The shares of the highest filled and the lowest empty state are means over any states that are degenerate with them. Those within 0.3 eV can differ, since a flatter band nearby can outweigh that state.", "The rest of the states lies in shells that aren't named, such as most elements' outer s, or in no orbital, as between the atoms. Most metals' empty p shells aren't projected on, so their neighbours' counts and shares take in part of that weight.", "The remaining notes are on the crystal's structure and ground state.", "In a wide-gap oxide of Ti, V, Nb, Ta, Mo or W, the gap in r²SCAN is typically 0 to 15% below the measured edge of absorption, by our tests."], "values": {"filled_shells": {"Mo 4d": {"electrons_per_atom": 3.4, "centre_eV": -3.42, "lower_mark_eV": -4.3, "upper_mark_eV": -2.5}, "O 2p": {"electrons_per_atom": 4.9, "centre_eV": -2.01, "lower_mark_eV": -4.9, "upper_mark_eV": -0.3}, "H 1s": {"electrons_per_atom": 0.3, "centre_eV": -6.56, "lower_mark_eV": -7.0, "upper_mark_eV": -3.6}}, "shares_within_0.3_eV_of_the_valence_band_top_percent": {"O 2p": 98, "the rest": 2}, "shares_within_0.3_eV_of_the_conduction_band_bottom_percent": {"Mo 4d": 56, "O 2p": 36, "H 1s": 1, "the rest": 7}, "shares_of_the_highest_filled_state_percent": {"O 2p": 99, "the rest": 1}, "shares_of_the_lowest_empty_state_percent": {"Mo 4d": 57, "O 2p": 32, "H 1s": 2, "the rest": 8}}, "structure": {"cell": {"a": 5.656, "b": 5.832, "c": 6.889, "alpha": 100.8, "beta": 95.12, "gamma": 106.34}, "sites": [["Mg", "2i", 0.1405, 0.2092, 0.1937], ["Mo", "2i", 0.2449, 0.3787, 0.7489], ["O", "2i", 0.1202, 0.1386, 0.8758], ["O", "2i", 0.1428, 0.2687, 0.4944], ["O", "2i", 0.1425, 0.6342, 0.8303], ["O", "2i", 0.4085, 0.0295, 0.2173], ["O", "2i", 0.4243, 0.5292, 0.2066], ["H", "2i", 0.3691, 0.8525, 0.1895], ["H", "2i", 0.424, 0.9057, 0.8126]], "relaxed_in": "r²SCAN", "starting_structure": "a measured one from the Crystallography Open Database"}, "ground_state": {"method": "r²SCAN", "program": "our DFT code", "energy_above_hull_meV_per_atom": 0, "magnetic_order": "none"}, "run_times": {"this_property": ["Our DFT code, r²SCAN single point with density of states (18 atoms, 100 k-points, 990-point k-mesh for the density of states): 40 s on 16 vCPUs (AMD EPYC)."]}}